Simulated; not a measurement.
{"formula": "Cu2HfSeS2", "space_group": "C2/m", "property": "Seebeck coefficient against doping and temperature", "of": {"carriers": "holes"}, "method": {"name": "Boltzmann equation at a constant relaxation time, on HSE06's bands with spin–orbit coupling, as our own script fitted them to its levels and r²SCAN's", "program": "The DFT code and BoltzTraP2 26.3.1", "known_error": "In our tests on 16 doped crystals with gaps under 1 eV in r²SCAN, it missed 66 measured coefficients by 20 μV/K in the median, and nine in ten by under 70."}, "notes": ["BoltzTraP2 interpolated the bands from 298 k-points that symmetry leaves distinct, and misses further points near the edges by about 3 meV.", "Each mass is that of one parabolic band with as many holes and the same conductivity or Seebeck coefficient.", "The values without an axis are for grains of all orientations side by side. In so low a symmetry the axes are the conductivity's principal ones, which are found anew at each doping and temperature.", "While one sign of carrier conducts, the coefficient depends on how the relaxation time changes with energy, and not on its length. The second set of values has scattering in proportion to the density of states, which in doped crystals missed measurements by more, nearly always falling short, and sometimes had the wrong sign.", "Doping only moves the Fermi level in the static crystal's bands, which is crude at 10²¹ per cm³. Phonon drag and polarons are left out, and whether the crystal can be so doped or so heated isn't calculated.", "The remaining notes are on the crystal's structure and ground state.", "r²SCAN puts Cu's and Ag's filled d levels too high, so such a compound's gap is typically 0.6 to 1.1 eV too narrow, and can close."], "caution": "Some of these results are doubtful; see the notes after them.", "structure": {"cell": {"a": 18.718, "b": 3.78, "c": 6.798, "beta": 97.67}, "sites": [["Cu", "4i", 0.0428, 0, 0.1708], ["Cu", "4i", 0.294, 0, 0.5576], ["Hf", "4i", 0.3556, 0, 0.9584], ["Se", "4i", 0.2466, 0, 0.215], ["S", "4i", 0.0828, 0, 0.8499], ["S", "4i", 0.4147, 0, 0.6624]], "relaxed_in": "r²SCAN", "starting_structure": "a calculated one from the Open Quantum Materials Database"}, "values": {"net_doping_per_cm3": [1e+18, 1e+19, 1e+20, 1e+21], "seebeck_coefficient_microvolt_per_K": {"300 K": [443, 253, 114, 49], "600 K": [576, 381, 206, 90], "900 K": [659, 462, 275, 127]}, "seebeck_coefficient_with_scattering_by_density_of_states_microvolt_per_K": {"300 K": [369, 180, 36, -3], "600 K": [474, 278, 103, 12], "900 K": [546, 350, 163, 35]}, "seebeck_coefficient_by_axis_microvolt_per_K": {"best conducting": {"300 K": [437, 245, 94, 53], "600 K": [554, 358, 183, 97], "900 K": [643, 446, 262, 136]}, "second": {"300 K": [453, 266, 164, 43], "600 K": [625, 430, 248, 81], "900 K": [686, 488, 294, 113]}, "third": {"300 K": [462, 274, 126, 52], "600 K": [587, 392, 214, 91], "900 K": [666, 468, 280, 128]}}, "conductivity_over_relaxation_time_1e18_per_ohm_m_s": {"300 K": [0.054, 0.53, 4.5, 28], "600 K": [0.042, 0.42, 3.8, 26], "900 K": [0.033, 0.33, 3.1, 23]}, "conductivity_over_relaxation_time_by_axis_1e18_per_ohm_m_s": {"best conducting": {"300 K": [0.11, 1.1, 8.6, 36], "600 K": [0.078, 0.76, 6.5, 36], "900 K": [0.056, 0.55, 5.1, 35]}, "second": {"300 K": [0.03, 0.3, 3.0, 34], "600 K": [0.031, 0.31, 3.3, 29], "900 K": [0.03, 0.3, 3.0, 25]}, "third": {"300 K": [0.019, 0.19, 1.8, 13], "600 K": [0.017, 0.17, 1.6, 12], "900 K": [0.014, 0.14, 1.3, 10]}}, "undoped_seebeck_coefficient_microvolt_per_K": {"900 K": -10}, "undoped_seebeck_coefficient_with_scattering_by_density_of_states_microvolt_per_K": {"900 K": 4}, "undoped_seebeck_coefficient_by_axis_microvolt_per_K": {"best conducting": {"900 K": -162}, "second": {"900 K": 288}, "third": {"900 K": 230}}, "undoped_conductivity_over_relaxation_time_1e18_per_ohm_m_s": {"900 K": 0.00065}, "undoped_conductivity_over_relaxation_time_by_axis_1e18_per_ohm_m_s": {"best conducting": {"900 K": 0.0013}, "second": {"900 K": 0.00043}, "third": {"900 K": 0.00026}}, "undoped_carriers_of_each_sign_per_cm3": {"900 K": 9600000000000000.0}, "fermi_level_below_the_valence_band_top_eV": {"300 K": [-0.07, 0.0, 0.09, 0.28], "600 K": [-0.21, -0.08, 0.05, 0.26], "900 K": [-0.38, -0.2, -0.01, 0.23]}, "conductivity_mass_in_electron_masses": {"300 K": [0.52, 0.53, 0.63, 1.0], "600 K": [0.67, 0.68, 0.74, 1.1], "900 K": [0.85, 0.85, 0.9, 1.2]}, "seebeck_mass_in_electron_masses": {"300 K": [0.67, 0.69, 0.91, 1.6], "600 K": [0.95, 0.96, 1.1, 1.6], "900 K": [1.2, 1.2, 1.3, 1.6]}, "highest_power_factor_over_relaxation_time_1e10_W_per_m_K2_s": {"300 K": 6.6, "600 K": 21, "900 K": 38}, "doping_at_that_power_factor_per_cm3": {"300 K": 1e+21, "600 K": 7e+20, "900 K": 9e+20}, "seebeck_coefficient_at_that_power_factor_microvolt_per_K": {"300 K": 49, "600 K": 105, "900 K": 133}, "with_a_coefficient_of_at_least_100_microvolt_per_K": {"highest_power_factor_over_relaxation_time_1e10_W_per_m_K2_s": {"300 K": 6.3}, "doping_at_that_power_factor_per_cm3": {"300 K": 1e+20}, "seebeck_coefficient_at_that_power_factor_microvolt_per_K": {"300 K": 100}}, "gap_of_these_bands_eV": 1.48}, "ground_state": {"method": "r²SCAN", "program": "dft", "energy_above_hull_meV_per_atom": 18, "magnetic_order": "none"}, "notes_on_the_results": {"notes": ["The bands are r²SCAN's, corrected by a fit to HSE06's own levels at 63 k-points. Near the edges the fit misses a point that is left out of it by about 18 meV, on average.", "The bands have a gap of 1.48 eV, against a gap of 0.90 eV in r²SCAN with spin–orbit coupling.", "Within 0.3 eV of their top, the valence bands have maxima at Γ (one valley), at a point near k = (0.01, 0.05, 0) (2 valleys, 0.27 eV lower) and at a point near k = (0.56, 0, −0.12) (2 valleys, 0.27 eV lower). Here k is in the reciprocal axes of the conventional cell. Near the valence band's top the fit misses one of HSE06's own levels by 71 meV, so a valley there may be only the fit's, and the holes' masses and coefficients may be well off. Valleys with a barrier of under 15 meV between them count as one.", "The undoped values hang on the gap, and the coefficient above all on the assumption that electrons and holes have the same relaxation time. At 900 K the two sets disagree even in its sign, so the bands alone don't settle it. At 900 K they hold only for a perfect crystal, since a real one's defects can outnumber so few carriers. At 300 and 600 K the gap is too wide for the sums to give them.", "The highest power factor is sought among the dopings of 10¹⁷ to 10²¹ per cm³ that give the coefficient the carriers' own sign, and leave the Fermi level within 0.5 eV of the gap. At 300 K it is still rising at one of those limits. At 300 K its coefficient is under 100 μV/K in size, so the carriers' own conduction of heat would leave a poor thermoelectric."]}, "run_times": {"this_property": ["r²SCAN+SOC single point with band energies, 8 runs (12 atoms, 100 k-points): from 21 s (bands at 13 k-points) to 2.2 min (bands at 75 k-points) on 16 vCPUs (Intel Xeon), summing to 7.2 min.", "Gaussian-process model of a hybrid's correction to the bands, 5 runs: 1 to 3 s each on 4 vCPUs (Intel Xeon), summing to 10 s.", "HSE06+SOC single point with band energies, 8 runs (12 atoms, 25 k-points, light settings): from 85 s (bands at 6 k-points) to 2.6 min (bands at 9 k-points) on 32 vCPUs (Intel Xeon), summing to 16 min.", "BoltzTraP2, band interpolation and Boltzmann transport (12 atoms, 9 bands, 298 irreducible k-points): 5 s on 4 vCPUs (Intel Xeon).", "BoltzTraP2, band interpolation and search for valleys (12 atoms, 9 bands, 298 irreducible k-points): 3 s on 4 vCPUs (Intel Xeon).", "Together these used 11 vCPU-hours."]}}